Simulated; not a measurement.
{"formula": "PrZn5", "space_group": "P6/mmm", "property": "electron–phonon coupling and superconductivity", "method": {"name": "Harmonic phonons and their coupling to the electrons by linear response in r²SCAN, without spin–orbit coupling, and then the isotropic Eliashberg equations, with an assumed μ* of 0.13, the conventional value (arXiv:cond-mat/9604124), which we take at the phonons' root mean square energy", "program": "our DFT code", "known_error": "In our tests on 39 superconductors it gave 0.3 to 5.5 times the measured transition temperature, and typically 1.3 times, on 20 its λ was typically 1.5 times the value inferred from experiment, and a few metals that hardly superconduct, or don't, got transitions of up to 12 K, but no crystal in those tests has 4f moments."}, "notes": ["The mesh of phonons stands for a supercell 13 Å wide. The electrons' smearing of 0.4 eV, with which the phonons were calculated, can hide a weak charge-density wave. For the sums over the Fermi surface, the phonons and their coupling were interpolated onto a much denser mesh.", "The 4f moments of Pr, which would break the pairs and could remove any transition, are left out.", "Our own script gets the gap at 0 K, which is Δ and not 2Δ, from the isotropic transition by Mitrović's fit, the coherence length from that gap, and the penetration depth from λ and the plasma energy, as means over directions for a crystal without defects.", "The remaining notes are on the crystal's structure and ground state.", "Pr is calculated as trivalent, with its 4f electrons held in the core, so their moment and levels are left out. Its PAW file is pslibrary's, regenerated with an added f projector that was set by agreement with VASP."], "caution": "The crystal's structure or ground state is in some doubt; see the notes after the results.", "values": {"electron_phonon_coupling_lambda": 0.55, "lambda_by_the_element_that_moves": {"Pr": 0.15, "Zn": 0.4}, "three_lowest_branches_share_of_lambda_percent": 46, "most_strongly_coupled_share_of_the_zone_that_gives_half_of_lambda_percent": 30, "superconducting_temperature_without_4f_moments_K": 1.2, "superconducting_temperature_at_other_mu_star_without_4f_moments_K": {"0.10": 1.9, "0.16": 0.67}, "superconducting_temperature_anisotropic_without_4f_moments_K": 1.4, "superconducting_temperature_by_mcmillans_formula_without_4f_moments_K": 1.3, "superconducting_temperature_by_allen_and_dynes_formula_without_4f_moments_K": 1.4, "superconducting_gap_without_4f_moments_meV": 0.18, "gap_spread_without_4f_moments_percent": 76, "london_penetration_depth_without_4f_moments_nm": 55, "coherence_length_without_4f_moments_nm": 480, "sommerfeld_coefficient_with_phonon_enhancement_mJ_per_K2_per_mol_of_formula_units": 7.2, "states_of_both_spins_at_fermi_level_per_eV_per_atom": 0.33, "plasma_energy_eV": 4.5, "root_mean_square_fermi_speed_1e6_m_per_s": 0.64, "coupling_weighted_logarithmic_mean_phonon_energy_meV": 10, "coupling_weighted_root_mean_square_phonon_energy_meV": 13, "lambda_times_mean_square_phonon_energy_meV2": 88, "phonon_energy_below_which_half_of_lambda_lies_meV": 11, "highest_phonon_energy_meV": 30}, "structure": {"cell": {"a": 5.378, "c": 4.175}, "sites": [["Pr", "1a", 0, 0, 0], ["Zn", "2c", "1/3", "2/3", 0], ["Zn", "3g", 0.5, 0, 0.5]], "relaxed_in": "r²SCAN", "starting_structure": "a calculated one from the Materials Project"}, "ground_state": {"method": "r²SCAN", "program": "our DFT code", "energy_above_hull_meV_per_atom": 0, "magnetic_order_without_4f_moments": "none"}, "notes_on_the_results": {"notes": ["The anisotropic transition temperature is from equations that let the gap vary over the Fermi surface, and follow the density of states away from the Fermi level. At a quarter of that temperature, the middle 90% of the states at the Fermi level have gaps of 0.13 to 0.28 meV, a spread of 76% of their mean.", "With an eighth of the points on the mesh for the Fermi surface, λ comes out within 1%, and the transition within 0.1 K. The full mesh's density of states is within 3% of the converged one. The phonons' own mesh wasn't refined. The phonons were calculated directly at none of the wavevectors that would double the primitive cell, so an instability there could be missed.", "The remaining notes are on the crystal's structure and ground state.", "Learned potentials relaxed some other structures of this formula and put them higher, and DFT didn't calculate them, so one may still be lower."]}, "run_times": {"this_property": ["Our DFT code, r²SCAN single point, 2 runs (6 atoms): 6 s (150 k-points) and 12 s (972 k-points) on 4 vCPUs (Intel Xeon).", "Our DFT code, r²SCAN relaxation (6 atoms, 441 k-points, 2 steps): 10 s on 4 vCPUs (Intel Xeon).", "Our DFT code, r²SCAN DFPT electron–phonon coupling with its ground state, Boltzmann resistivity and Eliashberg equations (6 atoms, 9×9×9 k-mesh, 3×3×3 q-mesh, 20×20×20 fine k- and q-mesh): 9.0 min on 60 vCPUs (Intel Xeon).", "Together these used 9.0 vCPU-hours."]}}